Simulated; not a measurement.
{"formula": "Sr2CaTeO6", "space_group": "P2_1/c", "property": "orbital make-up of the electronic states", "method": {"name": "r²SCAN, with Löwdin's projections of the states", "program": "our DFT code", "known_error": "In our tests on 61 crystals, our DFT code and VASP agreed within 0.05 eV on a centre and 1 point on a share nine times in ten, but another choice of orbitals often changes a share by 10 to 60% of itself, and typically moves a centre by 0.1 eV, or by 0.3 for an early metal's d and 0.7 for a metal's p."}, "notes": ["Our DFT code projects the states on free atoms' orbitals, made orthogonal by Löwdin's method, and our own script averages over energy, so counts and shares are approximate.", "A shell's centre is the mean energy of the middle 80% of its filled states, over all its element's atoms, and its marks are the means around their 10% and 90% points. Its count includes its share of the bonds, so a formally empty shell has one too.", "What a shell has below the lowest energy that is counted, as in the 2s bands of N, O and F, is left out, so its count can be short.", "Energies are from the valence-band top, and states are counted down to −12 eV, or −17 for Te 5s. A shell may have gaps between its marks, so its centre is a mean and needn't be a level. Weight in a distant band can pull a mark far out, and the centre too.", "The shares of the highest filled and the lowest empty state are means over any states that are degenerate with them. Those within 0.3 eV can differ, since a flatter band nearby can outweigh that state.", "The empty d shells of Sr and Ca are projected on for the shares, and not for the counts.", "The d shells of Sr and Ca are wide enough to take in part of the neighbours' states, so their weight in the filled states can be too high.", "These states are calculated without spin–orbit coupling, which would split Te 5p.", "The remaining notes are on the crystal's structure and ground state.", "The gap in r²SCAN is typically 20 to 30% too narrow, by our tests."], "caution": "Some of these results are doubtful; see the notes after them.", "values": {"filled_shells": {"Te 5s": {"electrons_per_atom": 0.7, "centre_eV": -8.49, "lower_mark_eV": -9.1, "upper_mark_eV": -8.4}, "Te 5p": {"electrons_per_atom": 1.2, "centre_eV": -4.59, "lower_mark_eV": -4.8, "upper_mark_eV": -4.4}, "O 2p": {"electrons_per_atom": 5.2, "centre_eV": -1.64, "lower_mark_eV": -4.4, "upper_mark_eV": -0.3}}, "shares_within_0.3_eV_of_the_valence_band_top_percent": {"O 2p": 95, "Sr 4d": 2, "Ca 3d": 1, "the rest": 2}, "shares_within_0.3_eV_of_the_conduction_band_bottom_percent": {"O 2p": 32, "Te 5s": 22, "Sr 4d": 1, "the rest": 45}, "shares_of_the_highest_filled_state_percent": {"O 2p": 97, "Sr 4d": 2, "the rest": 1}, "shares_of_the_lowest_empty_state_percent": {"O 2p": 28, "Te 5s": 20, "the rest": 52}}, "structure": {"cell": {"a": 5.794, "b": 5.858, "c": 10.038, "beta": 125.04}, "sites": [["Sr", "4e", 0.2579, 0.0366, 0.7498], ["Ca", "2a", 0, 0, 0], ["Te", "2d", 0.5, 0, 0.5], ["O", "4e", 0.1958, 0.0227, 0.2723], ["O", "4e", 0.2725, 0.6921, 0.0379], ["O", "4e", 0.3557, 0.2338, 0.0434]], "relaxed_in": "r²SCAN", "starting_structure": "a measured one from the Crystallography Open Database"}, "ground_state": {"method": "r²SCAN", "program": "our DFT code", "energy_above_hull_meV_per_atom": 0, "magnetic_order": "none"}, "notes_on_the_results": {"notes": ["The rest of the states lies in shells that aren't named, such as most elements' outer s, or in no orbital, as between the atoms. At the conduction-band bottom it is so large that the named shells are a poor description. Most metals' empty p shells aren't projected on, so their neighbours' counts and shares take in part of that weight."]}, "run_times": {"this_property": ["Our DFT code, r²SCAN single point with density of states, 2 runs (20 atoms, 75 k-points, 700-point k-mesh for the density of states): 26 to 29 s each on 16 vCPUs (AMD EPYC).", "Of these, the runs added for the analysis of the shells used 6.9 vCPU-minutes.", "Of these, the runs added for the analysis of the band edges used 7.7 vCPU-minutes."]}}